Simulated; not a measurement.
{"material": "amorphous Ge₃₈S₃₂Te₃₀", "family": "selector and phase-change alloys", "design": {"base": "Ge", "second": "S", "second_percent": 32, "third": "Te", "third_percent": 30, "fourth": null, "fourth_percent": 0}, "nominal_atomic_percent": {"Ge": 38.0, "S": 32.0, "Te": 30.0}, "method": "One cell of this glass, which learned potentials quenched from the melt and DFT then relaxed. One cell's values scatter about the glass's. The melts were cooled under a load, which was chosen to bring six trial glasses near their measured densities. So fast a quench leaves more disorder than a real glass has, and the composition may really crystallise or unmix. VASP then calculated the cells in r²SCAN+rVV10 at one k-point, without spin. A cell counts as relaxed if no force is over 0.15 eV/Å. A learned potential proposes how the ions follow a strain or a field, and directions in which it slides are pinned. That can leave one cell's modulus a fifth too high. The moduli are Voigt's averages, an upper bound. Neighbours are counted within 0.4 Å of the sum of their covalent radii but not across four-membered rings, and their means are over the atoms. The mean bond length averages each kind of bond's median. The formation energy is from the elements' crystals and molecules, whose runs had their own cutoff and k-meshes, with no correction. The electrons' responses are plain r²SCAN's. The spectrum is of independent electrons on a finer mesh, with the empty bands raised by HSE06's shift. Tauc's line is fitted where α is 100,000 to 400,000 per cm. The index is at 1550 nm, from that spectrum alone. The index leaves out the defects' absorption, below the Tauc gap or under 0.25 eV in r²SCAN. A nearly gapless cell's index can be a fifth from the others'.", "check_against_measurements": {"summary": "Against measurements on chalcogenide films and glasses, this method's mean error, and its root-mean-square error in a change, were: density 3% low and 4% (32 cases, and 1 with no value); Young's modulus 14% low and 20% (32 cases); index 7% high and 11% (18 cases); dielectric constant κ 4% high and 24% (8 cases, and 2 with no value); Tauc gap 22% low and 29% (27 cases). Over amorphous materials of all sorts, they were 1% high and 2% for 50 bond lengths, and 1% high and 13% for 53 coordination numbers. Between like materials the Tauc gap did no better than predicting no change. There were too few cases to judge dielectric constant κ. No formation energy or thermal conductivity was compared.", "properties": {"density": {"bar": "met", "least_change_taken_as_resolved": "10%"}, "Young's modulus": {"bar": "missed, with an error in a change of 20%, against a bar of 13% and 44% for predicting no change", "least_change_taken_as_resolved": "22%"}, "refractive index": {"bar": "missed, with an error in a change of 11%, against a bar of 3.5% and 22% for predicting no change", "least_change_taken_as_resolved": "13%"}, "mean bond length": {"bar": "missed, with an error in a change of 2.7% among films, against a bar of 2% and 22% for predicting no change", "least_change_taken_as_resolved": "4%"}, "mean coordination number": {"bar": "missed, with an error in a change of 13% (15% among films), against a bar of 10% and 69% for predicting no change", "least_change_taken_as_resolved": "17%"}}, "failed": {"Tauc gap, between like materials": "an error in a change of 29%, against a bar of 9% and 24% for predicting no change"}}, "atoms_in_the_cell": {"Ge": 38, "S": 32, "Te": 30}, "density_g_per_cm3": 4.364, "youngs_modulus_gpa": 23.053, "mean_coordination": 2.74, "mean_bond_length_angstrom": 2.454, "formation_energy_ev_per_atom": -0.115, "bulk_modulus_gpa": 16.657, "shear_modulus_gpa": 9.081, "failures": [], "structure_from_the_learned_potential": {"cubic_cell_side_angstrom": 14.214, "positions_angstrom": {"Ge": [[13.818, 0.444, 11.574], [7.872, 9.271, 10.327], [11.074, 10.721, 3.249], [1.367, 1.993, 5.517], [7.313, 2.568, 4.121], [0.499, 3.815, 2.313], [3.828, 9.075, 6.544], [11.395, 1.008, 11.116], [12.442, 5.949, 0.166], [6.648, 3.113, 10.213], [11.139, 11.818, 11.867], [2.99, 8.367, 3.202], [13.97, 8.951, 6.202], [13.612, 0.052, 2.917], [2.541, 12.15, 11.752], [2.235, 13.72, 9.905], [11.05, 9.25, 8.593], [6.268, 1.99, 1.842], [2.777, 1.86, 10.536], [13.915, 3.887, 8.22], [5.888, 0.13, 12.479], [13.979, 7.371, 2.739], [0.967, 6.783, 6.948], [6.799, 10.44, 5.02], [10.03, 0.319, 3.678], [4.586, 8.234, 12.505], [8.828, 11.707, 7.639], [10.331, 8.45, 13.652], [11.584, 6.678, 10.989], [5.397, 8.787, 1.45], [3.484, 6.092, 9.777], [7.215, 13.797, 5.511], [2.862, 1.359, 2.94], [11.287, 3.314, 2.265], [2.431, 10.527, 8.156], [10.221, 3.563, 9.66], [9.755, 6.405, 2.452], [4.858, 3.987, 13.407]], "S": [[6.376, 7.846, 13.931], [0.365, 10.839, 7.229], [0.031, 13.656, 9.606], [9.5, 2.274, 4.687], [5.656, 12.254, 5.656], [6.072, 1.451, 5.647], [9.354, 8.361, 1.451], [0.362, 6.769, 0.718], [6.054, 8.847, 6.391], [4.913, 7.284, 3.03], [12.303, 8.732, 10.351], [14.118, 5.064, 6.096], [9.746, 6.787, 12.251], [8.167, 3.934, 8.778], [8.071, 13.504, 3.462], [2.973, 3.098, 4.37], [9.879, 13.728, 11.768], [1.43, 2.274, 7.687], [9.087, 8.239, 8.733], [11.267, 5.486, 9.115], [3.073, 10.05, 4.68], [10.503, 2.98, 11.815], [8.941, 10.526, 5.715], [1.403, 1.864, 1.354], [8.788, 13.873, 7.082], [4.706, 0.387, 2.19], [12.959, 3.656, 0.622], [10.844, 11.491, 8.658], [1.585, 6.784, 3.9], [13.23, 5.868, 12.189], [11.788, 8.503, 6.621], [5.13, 3.923, 1.412]], "Te": [[8.718, 6.481, 4.886], [11.627, 11.769, 0.664], [4.962, 11.896, 12.754], [13.227, 2.367, 4.36], [11.845, 12.962, 4.758], [11.997, 6.07, 3.785], [7.186, 4.295, 12.415], [1.954, 9.847, 10.642], [2.923, 9.555, 0.903], [8.889, 10.425, 12.566], [3.735, 1.563, 12.989], [9.07, 4.358, 1.112], [3.55, 6.498, 6.657], [3.128, 5.789, 12.683], [11.462, 1.575, 8.55], [0.652, 12.986, 13.374], [6.82, 10.707, 2.418], [6.873, 11.417, 9.269], [4.262, 3.48, 9.022], [7.72, 0.715, 0.044], [1.82, 13.779, 4.559], [6.504, 4.924, 4.793], [0.772, 6.301, 9.501], [10.934, 0.759, 1.316], [6.728, 0.526, 10.062], [5.996, 7.501, 10.295], [12.746, 9.388, 13.991], [3.516, 12.896, 7.912], [13.753, 9.9, 3.581], [0.555, 2.891, 11.408]]}}, "structure_relaxed_by_dft": {"cubic_cell_side_angstrom": 14.256, "positions_angstrom": {"Ge": [[13.897, 0.467, 11.653], [7.923, 9.189, 10.417], [11.248, 10.77, 3.368], [1.423, 2.043, 5.501], [7.382, 2.585, 4.201], [0.628, 3.974, 2.248], [3.719, 9.006, 6.662], [11.477, 0.884, 11.17], [12.417, 6.169, 0.007], [6.702, 2.979, 10.341], [11.383, 11.454, 11.398], [2.943, 8.471, 3.214], [14.052, 9.043, 6.02], [13.598, 0.187, 2.955], [2.519, 12.176, 11.8], [2.273, 13.772, 9.952], [11.045, 9.196, 8.5], [6.376, 1.955, 1.925], [2.879, 1.829, 10.61], [13.99, 3.904, 8.395], [5.981, 0.013, 12.6], [13.947, 7.932, 2.496], [0.601, 6.937, 7.377], [6.711, 10.392, 5.125], [10.085, 0.39, 3.731], [4.542, 8.135, 12.552], [8.751, 11.649, 7.677], [10.562, 8.21, 13.707], [11.49, 6.598, 10.884], [5.417, 8.801, 1.471], [3.741, 5.923, 9.331], [7.227, 13.785, 5.505], [2.883, 1.376, 2.883], [11.33, 3.555, 2.349], [2.339, 10.54, 8.218], [10.244, 3.417, 9.68], [9.759, 6.549, 2.561], [4.926, 3.985, 13.575]], "S": [[6.391, 7.9, 13.968], [0.278, 10.845, 7.421], [0.061, 13.729, 9.677], [9.559, 2.31, 4.799], [5.595, 12.289, 5.574], [6.126, 1.432, 5.693], [9.38, 8.393, 1.361], [0.124, 7.318, 0.397], [5.96, 8.803, 6.506], [4.811, 7.287, 3.016], [12.408, 8.55, 10.181], [13.856, 5.18, 6.424], [9.657, 6.778, 12.116], [8.189, 3.822, 8.862], [8.151, 13.552, 3.46], [3.065, 3.109, 4.316], [10.262, 13.489, 11.957], [1.494, 2.323, 7.661], [9.074, 8.205, 8.724], [11.263, 5.342, 9.052], [3.028, 10.061, 4.806], [10.457, 2.8, 11.828], [8.862, 10.501, 5.744], [1.401, 1.902, 1.311], [8.749, 13.831, 7.128], [4.742, 0.383, 2.145], [12.992, 3.927, 0.666], [10.788, 11.459, 8.665], [1.374, 6.986, 3.685], [13.044, 5.659, 12.125], [11.763, 8.66, 6.506], [5.248, 3.892, 1.53]], "Te": [[8.899, 6.402, 5.044], [10.983, 11.851, 0.834], [4.95, 11.813, 12.769], [13.36, 2.607, 4.359], [11.908, 13.133, 4.84], [12.159, 6.444, 3.661], [7.21, 4.336, 12.492], [1.966, 9.847, 10.732], [2.996, 9.836, 1.022], [9.086, 10.339, 12.521], [3.867, 1.505, 13.036], [9.086, 4.492, 1.179], [3.208, 6.433, 6.613], [3.168, 5.716, 12.961], [11.523, 1.437, 8.587], [0.579, 12.989, 13.443], [7.019, 10.513, 2.54], [6.825, 11.332, 9.339], [4.412, 3.165, 8.918], [7.822, 0.735, 0.075], [1.841, 13.857, 4.545], [6.605, 4.983, 4.826], [1.157, 6.044, 9.885], [11.062, 1.02, 1.407], [6.977, 0.378, 10.225], [5.95, 7.456, 10.305], [12.625, 10.084, 13.836], [3.547, 12.87, 7.973], [13.949, 10.486, 3.082], [0.693, 2.869, 11.572]]}}, "run_times": ["melt and quench on a learned NEP in LAMMPS, and an anneal on PET-MAD-S 1.6, 6 runs (100 atoms): 771 to 1,699 s each on 4 vCPUs (AMD EPYC, Intel Xeon).", "r²SCAN+rVV10 relaxation in VASP, 6 runs (100 atoms): 484 to 1,512 s each on 16 vCPUs (AMD EPYC, Intel Xeon).", "r²SCAN response to a field in VASP, with no result: 10,956 s on 16 vCPUs (AMD EPYC).", "r²SCAN+rVV10 elastic constants in VASP, 6 runs (100 atoms): 891 to 1,685 s each on 16 vCPUs (AMD EPYC, Intel Xeon).", "HSE06 levels in VASP, 4 runs (100 atoms): 195 to 275 s each on 16 vCPUs (AMD EPYC, Intel Xeon).", "r²SCAN optical spectrum in VASP, 4 runs (100 atoms): 588 to 761 s each on 16 vCPUs (AMD EPYC, Intel Xeon).", "r²SCAN response to a field in VASP, 3 runs (100 atoms): 1,357 to 2,914 s each on 16 vCPUs (AMD EPYC, Intel Xeon).", "r²SCAN+rVV10 force constants in VASP, 3 runs (100 atoms): 563 to 778 s each on 16 vCPUs (AMD EPYC)."]}